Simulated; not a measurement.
{"formula": "InTaO4", "space_group": "P2/c", "property": "the elastic constants, and the bulk, shear and Young's moduli", "method": {"name": "small strains, starting from the crystal as relaxed in PBEsol", "program": "our DFT code", "run_in": "PBEsol", "as_run": ["Our DFT code strained the relaxed crystal, in PBEsol."], "in_general": "The cell is strained slightly along each independent direction, its atoms are relaxed, and the elastic constants are read from the stresses, in the ground state's own method and magnetic order. The moduli are Hill's means for a dense polycrystal at 0 K. They say how a perfect crystal gives at first, and nothing of when it yields or breaks. Our DFT code, VASP or ABINIT gives the forces and stresses, and our own scripts fit the constants to them. Outside our DFT code they also relax the atoms, and they correct VASP's stress for its cutoff."}, "notes": ["Our DFT code strained the relaxed crystal, in PBEsol."], "structure": {"cell": {"a": 4.837, "b": 5.802, "c": 5.161, "beta": 91.27}, "sites": [["In", "2e", 0, 0.1768, 0.25], ["Ta", "2f", 0.5, 0.6723, 0.25], ["O", "4g", 0.2403, 0.1202, 0.5995], ["O", "4g", 0.2857, 0.3976, 0.0639]], "relaxed_in": "PBEsol", "starting_structure": "a measured one from the Crystallography Open Database"}, "values": {"bulk_modulus_in_GPa": 181, "shear_modulus_in_GPa": 71, "Young's_modulus_in_GPa": 188}, "notes_on_the_results": {"notes": ["Elastic constants in GPa (atoms relaxed under strains of about 1%, x along a and y in the plane of a and b): C₁₁ = 257, C₁₂ = 152, C₁₃ = 149, C₂₂ = 251, C₂₃ = 114, C₃₃ = 294, C₄₄ = 74.2, C₅₅ = 90.5, C₆₆ = 71.8, C₁₅ = 4.0, C₂₅ = −5.6, C₃₅ = 20.5, C₄₆ = −9.3.", "A polycrystal, by Hill's mean: bulk modulus 181 GPa, shear modulus 71.0 GPa, Young's modulus 188 GPa, Poisson's ratio 0.33."]}, "run_times": {"this_calculation": ["Our DFT code, PBEsol relaxation in a fixed cell for the elastic constants, 9 runs (12 atoms, 150 k-points): from 8 s to 24 s (both of those: 8 steps) on 16 vCPUs, summing to 2.4 min."]}}